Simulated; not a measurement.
{"material": "amorphous Nb₂O₅", "defect": "Bi in place of Nb", "method": "These results are calculated by density functional theory, in the hybrid HSE06 unless a key names another functional. The film is modelled by 6 periodic cells, with no surface, which were chosen from 8 for a low energy and a wide gap. First the learned potential PET-MAD-S 1.6 quenched them from the melt at about 60 K/ps, with springs to keep hot anions from pairing. r²SCAN then aged each by keeping whichever of over 100 local disturbances lowered it, and r²SCAN+rVV10 relaxed it to zero stress. Plain r²SCAN then relaxed its atoms once more. Each site is a random Nb atom of a cell. The film only relaxes about the defect, and isn't melted or annealed with it, so an impurity that was there during growth may be bonded otherwise. Our plane-wave PAW DFT code relaxed each charge at fixed volume and spin, first in r²SCAN (500 eV) from distorted starts and from the neighbouring charges' structures, and then in HSE06 (450 eV) from the best of those, at Γ. Spin–orbit coupling and zero-point motion are left out. Charged cells have Kumagai and Oba's correction, and vertical levels that of Gake et al., both in our own code, with the film's dielectric constants from perturbation theory in r²SCAN, at Γ in one to three of its cells.", "known_error": "In our tests, mostly on vacancies, H and main-group guests in oxides and nitrides, a site's thermodynamic level in HSE06 moved by 0.05 eV in VASP at the same structures (root mean square), by 0.2 in a cell four times as large, and by 0.2 with 60% more starts, which moved a mean of six sites by 0.1. Most hardly moved, and a few by 1 eV or more. Those starts moved HSE06's vertical levels by 0.4 eV, and formation energies in both HSE06 and r²SCAN by 0.2, apart from two sites in Si₃N₄. Where we compared them, HSE06's gaps of such cells lay from about 1.5 eV under measured ones (SiO₂ and AlN) to about 1 over (Nb₂O₅), so whether a level near an edge is in a real film's gap isn't settled.", "check_against_measurements": "In HSE06, eleven vertical levels in amorphous oxides were 0.9 eV from measured absorption, photoemission and detrapping energies (root mean square), which misses our bar of 0.6, though an absorption also has the attraction that these leave out. The error in a change was 1.2 eV, against 2.1 for predicting none. HSE06's thermodynamic levels in two silicate glasses failed against redox potentials in melts: under 80% of pairs were in order, and changes were worse than predicting none. A melt compensates each charge and these cells don't, and the errors follow the defect's charge, by about 1 eV for each unit.", "warnings": ["Some of these results are doubtful; see the notes after them."], "definitions": "A level is the Fermi level at which two relaxed charges are equal in energy, whatever barrier lies between them. A vertical level keeps the atoms of its first charge, and has no attraction between electron and hole. Each method's edges are its own highest filled and lowest empty levels of the same cell with nothing added. They can be tail states, and they and the film's own traps can lie on the miscoordinated atoms that a fast quench leaves. U is the level at which a charge gains an electron less that at which it loses one. It is given only at sites where every carrier is on or beside the defect, and the spin on the Bi changes in both steps with no bond between anions made or broken, so its mean needn't be the difference of the mean levels. A carrier counts as spread if under about half of it lies in a sphere of 15 atoms' volume. So small a cell can't hold a shallow, hydrogen-like state. A state with no unpaired electron is spin-restricted. Each method has its own state of each charge, which is the lowest that it found, except that one with a spread carrier has to be 0.7 eV lower to count, and one with a carrier trapped elsewhere 0.5 eV. Charges that weren't tried can be lower, as the film itself can trap further carriers. A bond is any contact within 0.45 Å of the covalent radii's sum that no third atom bridges at over 80°. Formation energies have the Fermi level at the method's own valence edge, and exchange atoms with rhombohedral Bi and bcc Nb. They leave out what the glass itself gained, where undoing the defect shows a gain. If the Bi held all the change, its formal valence would be the charge plus 5. An atom's spin or share is that in its Voronoi cell.", "charges_tried": ["+1", "0", "−1", "−2", "−3"], "site": "5 of 6", "place_angstrom": [7.08, 8.17, 2.81], "bonds_of_the_Nb_that_was_there_in_r2scan": "O at 1.83, O at 1.95, O at 2.01, O at 2.11, O at 2.14, O at 2.17, O at 2.26 Å", "the_host_cells_atoms_by_number_of_bonds_in_r2scan": {"Nb": {"4": 1, "5": 11, "6": 17, "7": 1}, "O": {"1": 2, "2": 53, "3": 20}}, "structure_before_relaxing_made_from_the_r2scan_host": {"lattice_angstrom": [[11.765, 0.346, 0.463], [0.338, 11.772, 0.193], [0.458, 0.195, 11.737]], "positions_angstrom": {"Nb1": [0.79, 10.2, 6.24], "Nb2": [12.47, 1.19, 11.89], "Nb3": [1.49, 6.69, 4.78], "Nb4": [5.29, 5.58, -1.07], "Nb5": [4.36, 4.09, 1.73], "Nb6": [7.55, 4.98, 6.65], "Nb7": [2.2, 2.2, 2.09], "Nb8": [11.24, 4.15, 4.34], "Nb9": [8.35, 6.76, 0.3], "Nb10": [4.8, 3.25, 8.21], "Nb11": [9.08, 1.04, 11.5], "Nb12": [4.01, 11.77, 6.88], "Nb13": [5.08, 6.5, 4.51], "Nb14": [8.34, 4.84, 3.07], "Nb15": [8.82, 11.55, 6.56], "Nb16": [6.08, 11.18, 3.95], "Nb17": [5.52, 1.91, 11.16], "Nb18": [8.27, 1.8, 3.25], "Nb19": [3.33, 7.57, 1.54], "Nb20": [2.2, 5.88, 8.24], "Nb21": [0.61, 7.03, 11.44], "Nb22": [7.99, 2.19, 8.16], "Nb23": [2.38, 4.13, 10.76], "Nb24": [0.87, 10.51, 2.73], "Nb25": [4.65, 8.54, 8.69], "Nb26": [10.36, 7.91, 3.52], "Nb27": [7.58, 8.54, 6.24], "Nb28": [1.49, 10.06, 9.87], "Nb29": [3.66, 10.77, 0.98], "O30": [5.0, 7.68, 2.79], "O31": [10.03, 5.67, 3.71], "O32": [2.4, 11.08, 11.59], "O33": [6.15, 8.44, 7.46], "O34": [8.79, 1.87, 9.79], "O35": [7.27, 10.56, 5.39], "O36": [6.18, 8.22, 4.78], "O37": [1.01, 4.97, 4.19], "O38": [5.41, 7.64, 10.11], "O39": [1.24, 6.86, 9.46], "O40": [8.56, 4.01, 7.96], "O41": [12.62, 10.05, 8.58], "O42": [7.14, 1.39, 11.82], "O43": [10.91, 3.61, 5.91], "O44": [2.01, 7.26, 0.27], "O45": [4.13, 2.13, 1.07], "O46": [5.83, 4.9, 9.09], "O47": [11.71, 11.99, 1.97], "O48": [2.35, 9.48, 2.19], "O49": [8.15, 4.3, 5.12], "O50": [5.01, 11.99, 11.35], "O51": [-0.39, 7.15, 4.54], "O52": [7.17, 3.37, 2.74], "O53": [10.77, 10.81, 6.53], "O54": [2.12, 0.3, 1.94], "O55": [8.61, 5.14, 1.19], "O56": [8.76, 0.69, 4.69], "O57": [9.37, 1.28, 7.24], "O58": [3.56, 5.47, 10.35], "O59": [3.63, 4.52, 7.63], "O60": [12.64, 12.24, 10.32], "O61": [10.8, 1.99, 11.67], "O62": [3.57, 7.28, 7.94], "O63": [3.97, 2.9, 10.03], "O64": [6.37, 3.26, 7.07], "O65": [7.06, 0.58, 7.3], "O66": [2.55, 4.09, 1.18], "O67": [3.44, 6.8, 5.23], "O68": [3.22, 9.37, 9.68], "O69": [2.2, 11.53, 6.79], "O70": [5.84, 5.68, 6.0], "O71": [1.29, 6.07, 6.66], "O72": [4.59, 11.41, 5.15], "O73": [4.83, 11.02, 2.43], "O74": [0.92, 5.17, 11.52], "O75": [8.89, 7.62, 2.11], "O76": [12.29, 9.37, 11.46], "O77": [0.57, 2.5, 2.91], "O78": [7.6, 6.19, 10.76], "O79": [6.26, 2.19, 9.37], "O80": [4.62, 9.24, 12.29], "O81": [9.64, 3.17, 3.31], "O82": [1.54, 4.19, 9.13], "O83": [4.03, 1.69, 7.37], "O84": [4.74, 5.02, 3.33], "O85": [11.38, 7.35, 1.97], "O86": [6.39, 1.06, 3.55], "O87": [2.25, 7.05, 3.0], "O88": [1.86, 2.34, 11.74], "O89": [3.43, 2.86, 3.23], "O90": [4.37, 5.96, 0.87], "O91": [8.67, 0.84, 1.8], "O92": [1.03, 11.16, 4.41], "O93": [6.87, 7.86, 0.9], "O94": [7.15, 10.0, 2.79], "O95": [8.67, 8.35, 4.41], "O96": [5.46, 3.9, 0.05], "O97": [7.09, 6.17, 3.48], "O98": [10.44, 7.38, 11.3], "O99": [9.7, 11.16, 11.33], "O100": [4.34, -1.3, 7.75], "O101": [11.19, 9.64, 3.36], "O102": [1.41, 8.65, 5.49], "O103": [8.65, 9.69, 7.24], "O104": [8.22, 6.78, 6.69], "Bi105": [7.08, 8.17, 2.81]}}, "gap_in_hse06_ev": 4.34, "gap_in_r2scan_ev": 3.25, "levels": [{"charges": "+1/0", "above_valence_edge_in_hse06_ev": 2.5, "below_conduction_edge_in_hse06_ev": 1.83, "above_valence_edge_in_r2scan_ev": 1.59, "notes_on_hse06": ["Here the spin changes on the atoms beside the Bi, and hardly on the Bi itself."]}, {"charges": "0/−1", "above_valence_edge_in_hse06_ev": 2.74, "below_conduction_edge_in_hse06_ev": 1.6, "above_valence_edge_in_r2scan_ev": 1.83, "notes_on_hse06": ["Here neither charge is the lowest anywhere in the gap.", "Here the spin changes on the atoms beside the Bi, and hardly on the Bi itself."]}, {"charges": "−1/−2", "above_valence_edge_in_hse06_ev": 1.25, "below_conduction_edge_in_hse06_ev": 3.08, "above_valence_edge_in_r2scan_ev": 0.57, "notes_on_hse06": ["Here the spin changes on the atoms beside the Bi, and hardly on the Bi itself."]}, {"charges": "−2/−3", "above_valence_edge_in_hse06_ev": 4.08, "below_conduction_edge_in_hse06_ev": 0.26, "above_valence_edge_in_r2scan_ev": 3.41}, {"charges": "0/−2", "above_valence_edge_in_hse06_ev": 2.0, "below_conduction_edge_in_hse06_ev": 2.34, "above_valence_edge_in_r2scan_ev": 1.2}, {"charges": "+1/−2", "above_valence_edge_in_hse06_ev": 2.17, "below_conduction_edge_in_hse06_ev": 2.17, "above_valence_edge_in_r2scan_ev": 1.33}], "vertical_levels": [{"from_charge": "+1", "to_charge": "0", "above_valence_edge_in_hse06_ev": 4.17, "below_conduction_edge_in_hse06_ev": 0.16}, {"from_charge": "0", "to_charge": "+1", "above_valence_edge_in_hse06_ev": -0.09, "below_conduction_edge_in_hse06_ev": 4.43, "notes_on_hse06": ["Here it lies within the valence band."]}, {"from_charge": "−1", "to_charge": "0", "above_valence_edge_in_hse06_ev": 0.02, "below_conduction_edge_in_hse06_ev": 4.31}, {"from_charge": "−1", "to_charge": "−2", "above_valence_edge_in_hse06_ev": 3.59, "below_conduction_edge_in_hse06_ev": 0.75}, {"from_charge": "−2", "to_charge": "−1", "above_valence_edge_in_hse06_ev": 0.28, "below_conduction_edge_in_hse06_ev": 4.05}, {"from_charge": "−3", "to_charge": "−2", "above_valence_edge_in_hse06_ev": 2.73, "below_conduction_edge_in_hse06_ev": 1.6}], "states_in_hse06": [{"charge": "+1", "unpaired_electrons": 1, "carriers": "on or beside the defect", "lowest_of_the_charges_tried_at_fermi_levels": "below 2.17 eV", "formation_energy_in_r2scan_ev": 5.44, "correction_included_in_hse06_ev": 0.1, "bonds_of_the_added_Bi": "O at 2.17, O at 2.27, O at 2.33, O at 2.45, O at 2.54, O at 2.58 Å", "new_bonds_between_anions": ["O93–O94 at 1.28 Å"], "atoms_with_most_spin": [{"atom": "O94", "spin": 0.58, "from_the_added_atom_angstrom": 2.5, "bonds": "O at 1.28, Bi at 2.54 Å"}, {"atom": "O93", "spin": 0.41, "from_the_added_atom_angstrom": 3.3, "bonds": "O at 1.28, Nb at 2.10 Å"}], "other_minima": [{"uncorrected_energy_over_this_in_hse06_ev": 0.97, "unpaired_electrons": 1, "carriers": "some trapped elsewhere in the film"}, {"uncorrected_energy_over_this_in_hse06_ev": 1.48, "unpaired_electrons": 1}], "unpaired_electrons_tried_in_either_method": [1], "starts": {"HSE06": 3, "r²SCAN": 25}, "largest_force_ev_per_angstrom": 0.036, "relaxed_positions_of_atoms_that_moved_over_0.15_angstrom": {"Nb2": [12.2, 1.37, 11.85], "Nb3": [1.31, 6.74, 4.99], "Nb5": [5.24, 3.8, 1.75], "Nb6": [7.49, 4.85, 6.42], "Nb7": [2.29, 2.15, 2.27], "Nb8": [11.09, 4.2, 4.26], "Nb9": [8.69, 6.66, 0.07], "Nb11": [9.18, 1.24, 11.49], "Nb13": [4.92, 6.17, 4.39], "Nb14": [8.31, 5.31, 2.84], "Nb15": [9.09, 11.76, 6.4], "Nb16": [5.65, 12.21, 3.47], "Nb17": [5.75, 1.81, 11.11], "Nb18": [8.21, 2.14, 3.29], "Nb19": [2.95, 7.94, 1.92], "Nb21": [0.8, 6.93, 11.51], "Nb23": [2.6, 4.01, 10.96], "Nb24": [0.59, 10.73, 2.65], "Nb27": [7.34, 8.35, 6.27], "Nb29": [3.39, 10.84, 0.89], "O30": [4.47, 7.44, 2.89], "O31": [9.92, 5.89, 3.77], "O32": [2.02, 11.0, 11.82], "O33": [6.28, 8.39, 7.77], "O34": [8.88, 2.0, 9.75], "O35": [6.93, 10.94, 3.38], "O36": [6.03, 8.21, 4.97], "O37": [0.65, 5.13, 4.42], "O39": [1.55, 6.75, 9.63], "O40": [8.63, 3.97, 7.69], "O41": [12.69, 10.31, 8.65], "O42": [7.25, 0.79, 11.37], "O43": [10.69, 3.45, 5.7], "O44": [2.11, 7.14, 0.5], "O45": [5.25, 1.8, 1.5], "O46": [5.95, 4.78, 9.13], "O47": [11.5, 12.37, 2.09], "O48": [2.2, 9.65, 2.36], "O49": [7.98, 4.25, 4.81], "O50": [4.73, 12.21, 11.48], "O51": [-0.56, 7.44, 4.54], "O52": [7.06, 3.74, 2.4], "O53": [10.72, 10.71, 6.73], "O54": [1.92, 0.36, 1.9], "O55": [8.73, 5.03, 1.0], "O56": [8.92, 0.86, 4.54], "O57": [9.55, 1.3, 7.31], "O58": [3.86, 5.33, 10.68], "O60": [12.84, 12.42, 10.34], "O61": [10.71, 2.45, 11.67], "O63": [4.11, 2.8, 10.02], "O65": [7.24, 0.7, 7.04], "O66": [3.21, 3.46, 1.17], "O67": [3.24, 6.45, 5.13], "O68": [3.23, 9.52, 9.77], "O69": [2.31, 11.53, 6.47], "O71": [1.19, 6.07, 6.89], "O72": [4.97, 11.63, 5.17], "O73": [4.56, 11.15, 2.33], "O74": [1.26, 5.09, 11.77], "O75": [8.59, 7.24, 1.97], "O76": [12.36, 9.2, 11.35], "O77": [0.73, 2.82, 2.98], "O78": [7.69, 6.37, 10.74], "O79": [6.35, 2.01, 9.26], "O80": [4.46, 9.32, 12.41], "O81": [9.57, 3.5, 3.07], "O82": [1.78, 4.16, 9.31], "O84": [4.62, 4.62, 3.42], "O85": [11.22, 7.37, 1.85], "O86": [6.47, 1.83, 3.93], "O87": [1.78, 7.26, 3.22], "O89": [3.52, 1.88, 3.52], "O90": [5.24, 5.47, 0.92], "O91": [8.32, 1.3, 1.72], "O92": [0.66, 11.14, 4.39], "O93": [8.21, 8.69, -0.16], "O94": [7.94, 9.58, 0.72], "O95": [8.6, 8.54, 4.16], "O96": [5.73, 3.47, -0.24], "O97": [6.81, 6.22, 3.42], "O98": [10.78, 6.9, 11.06], "O99": [10.58, 11.66, 11.57], "O100": [4.28, -1.42, 7.61], "O101": [11.06, 9.72, 3.07], "O102": [1.39, 8.67, 5.73], "O103": [8.2, 9.99, 6.41], "O104": [8.18, 6.67, 6.53], "Bi105": [6.86, 8.74, 2.86]}}, {"charge": "0", "unpaired_electrons": 0, "formation_energy_in_r2scan_ev": 7.03, "bonds_of_the_added_Bi": "O at 2.17, O at 2.24, O at 2.30, O at 2.40, O at 2.55 Å", "new_bonds_between_anions": ["O94–O95 at 1.43 Å"], "unpaired_electrons_tried_in_either_method": [0], "starts": {"HSE06": 2, "r²SCAN": 29}, "largest_force_ev_per_angstrom": 0.028, "relaxed_positions_of_atoms_that_moved_over_0.15_angstrom": {"Nb1": [0.58, 10.19, 6.2], "Nb2": [12.51, 1.31, 12.04], "Nb3": [1.33, 6.69, 5.03], "Nb4": [5.52, 5.54, -1.22], "Nb5": [5.33, 3.99, 1.61], "Nb6": [7.48, 4.59, 6.34], "Nb7": [2.7, 2.32, 2.39], "Nb8": [11.24, 4.12, 4.13], "Nb9": [8.48, 6.85, 0.06], "Nb12": [3.87, 11.68, 7.08], "Nb13": [4.94, 6.19, 4.41], "Nb14": [8.48, 5.3, 2.8], "Nb15": [8.7, 11.47, 6.09], "Nb16": [5.64, 12.1, 3.98], "Nb17": [5.67, 1.91, 11.05], "Nb18": [8.24, 2.13, 3.15], "Nb19": [3.02, 7.99, 1.95], "Nb20": [2.2, 5.76, 8.39], "Nb21": [0.77, 7.13, 11.49], "Nb22": [7.92, 1.9, 7.95], "Nb23": [2.63, 4.22, 11.11], "Nb24": [0.89, 10.77, 2.69], "Nb25": [4.55, 8.48, 8.84], "Nb27": [7.26, 8.08, 6.34], "Nb28": [1.26, 10.02, 9.69], "Nb29": [3.68, 10.93, 1.09], "O30": [4.64, 7.47, 2.79], "O31": [10.06, 5.82, 3.77], "O32": [2.21, 11.09, 12.29], "O33": [6.18, 8.19, 7.79], "O34": [8.79, 1.63, 9.59], "O35": [6.99, 11.13, 4.62], "O36": [5.95, 7.95, 5.04], "O37": [0.74, 5.09, 4.41], "O39": [1.4, 6.92, 9.61], "O40": [8.62, 3.6, 7.51], "O41": [12.09, 10.1, 8.58], "O42": [7.16, 1.0, 11.54], "O43": [10.81, 3.31, 5.54], "O44": [2.09, 7.38, 0.46], "O45": [4.71, 2.15, 1.32], "O46": [5.91, 4.78, 8.95], "O47": [11.73, 12.5, 2.26], "O48": [2.59, 9.73, 2.62], "O49": [7.99, 4.14, 4.68], "O50": [4.77, 12.18, 11.45], "O51": [-0.46, 7.4, 4.55], "O52": [7.12, 3.76, 2.24], "O53": [10.57, 10.59, 6.25], "O54": [2.37, 0.52, 2.12], "O55": [8.71, 5.18, 0.94], "O56": [8.82, 0.89, 4.41], "O57": [9.28, 0.88, 7.11], "O58": [3.82, 5.46, 10.51], "O60": [12.99, 12.19, 10.51], "O64": [6.3, 3.08, 6.97], "O65": [6.96, 0.52, 6.84], "O66": [3.08, 3.9, 1.18], "O67": [3.3, 6.46, 5.15], "O68": [3.02, 9.43, 9.61], "O69": [2.07, 11.33, 7.02], "O70": [5.76, 5.37, 5.85], "O71": [1.2, 6.04, 6.89], "O72": [4.41, 11.57, 5.34], "O73": [5.15, 11.18, 2.42], "O74": [1.19, 5.27, 11.74], "O75": [8.84, 7.28, 2.14], "O77": [0.98, 2.86, 2.91], "O78": [7.79, 6.24, 10.46], "O79": [6.25, 1.91, 9.21], "O80": [4.61, 9.41, 12.46], "O81": [9.66, 3.51, 2.93], "O82": [1.68, 4.27, 9.4], "O83": [3.91, 1.59, 7.54], "O84": [4.66, 4.72, 3.27], "O86": [6.42, 1.83, 3.66], "O87": [1.92, 7.25, 3.22], "O89": [3.74, 2.08, 3.79], "O90": [5.3, 5.64, 0.74], "O91": [8.45, 1.22, 1.64], "O93": [7.25, 8.17, 0.46], "O94": [9.07, 9.41, 3.91], "O95": [8.57, 8.19, 4.47], "O96": [5.79, 3.59, -0.38], "O97": [6.89, 6.24, 3.28], "O98": [10.63, 7.42, 11.25], "O99": [9.98, 11.18, 11.45], "O101": [11.48, 9.74, 3.1], "O102": [1.37, 8.64, 5.76], "O103": [8.16, 9.68, 6.61], "O104": [8.1, 6.39, 6.62], "Bi105": [6.86, 8.37, 2.59]}}, {"charge": "−1", "unpaired_electrons": 1, "carriers": "on or beside the defect", "formation_energy_in_r2scan_ev": 8.86, "correction_included_in_hse06_ev": -0.06, "bonds_of_the_added_Bi": "O at 2.20, O at 2.27, O at 2.34, O at 2.36, O at 2.38 Å", "atoms_with_most_spin": [{"atom": "O94", "spin": 0.67, "from_the_added_atom_angstrom": 2.3, "bonds": "Nb at 1.97, Bi at 2.34 Å"}, {"atom": "O95", "spin": 0.37, "from_the_added_atom_angstrom": 2.4, "bonds": "Nb at 2.05, Nb at 2.11, Bi at 2.38 Å"}], "unpaired_electrons_tried_in_either_method": [1], "starts": {"HSE06": 3, "r²SCAN": 33}, "largest_force_ev_per_angstrom": 0.046, "relaxed_positions_of_atoms_that_moved_over_0.15_angstrom": {"Nb1": [0.58, 10.2, 6.19], "Nb2": [12.53, 1.28, 12.05], "Nb3": [1.29, 6.72, 5.0], "Nb4": [5.53, 5.54, -1.22], "Nb5": [5.37, 3.99, 1.62], "Nb6": [7.46, 4.55, 6.34], "Nb7": [2.76, 2.34, 2.44], "Nb8": [11.25, 4.11, 4.13], "Nb9": [8.51, 6.84, 0.05], "Nb12": [3.9, 11.66, 7.12], "Nb13": [4.94, 6.18, 4.38], "Nb14": [8.48, 5.25, 2.8], "Nb15": [8.7, 11.44, 6.11], "Nb16": [5.68, 12.07, 4.02], "Nb17": [5.68, 1.91, 11.06], "Nb18": [8.27, 2.09, 3.17], "Nb19": [3.02, 8.01, 1.97], "Nb20": [2.21, 5.79, 8.38], "Nb21": [0.78, 7.13, 11.52], "Nb22": [7.91, 1.86, 7.98], "Nb23": [2.64, 4.22, 11.11], "Nb24": [0.96, 10.79, 2.74], "Nb26": [10.35, 8.06, 3.48], "Nb27": [7.35, 8.01, 6.22], "Nb28": [1.29, 9.99, 9.63], "Nb29": [3.71, 10.93, 1.12], "O30": [4.55, 7.38, 2.78], "O32": [2.24, 11.07, 12.34], "O33": [6.18, 8.16, 7.67], "O34": [8.78, 1.63, 9.62], "O35": [7.03, 11.06, 4.62], "O36": [5.97, 7.92, 4.98], "O37": [0.74, 5.09, 4.4], "O39": [1.41, 6.92, 9.61], "O40": [8.62, 3.53, 7.51], "O41": [12.04, 10.12, 8.56], "O42": [7.15, 0.99, 11.57], "O43": [10.83, 3.31, 5.55], "O44": [2.1, 7.37, 0.49], "O45": [4.74, 2.16, 1.35], "O46": [5.91, 4.76, 8.95], "O47": [11.76, 12.49, 2.29], "O48": [2.68, 9.77, 2.69], "O49": [8.01, 4.1, 4.68], "O50": [4.77, 12.2, 11.47], "O51": [-0.49, 7.42, 4.58], "O52": [7.14, 3.69, 2.23], "O53": [10.59, 10.57, 6.17], "O54": [2.39, 0.56, 2.11], "O55": [8.69, 5.14, 0.93], "O56": [8.85, 0.88, 4.46], "O57": [9.27, 0.78, 7.2], "O58": [3.83, 5.46, 10.51], "O60": [13.04, 12.15, 10.53], "O64": [6.28, 3.06, 6.98], "O65": [6.95, 0.52, 6.83], "O66": [3.09, 3.88, 1.17], "O67": [3.29, 6.43, 5.1], "O68": [3.02, 9.38, 9.51], "O69": [2.11, 11.28, 7.09], "O70": [5.77, 5.34, 5.83], "O71": [1.2, 6.07, 6.88], "O72": [4.44, 11.52, 5.38], "O73": [5.18, 11.2, 2.44], "O74": [1.2, 5.28, 11.76], "O75": [8.87, 7.2, 2.13], "O77": [1.03, 2.87, 2.94], "O78": [7.79, 6.25, 10.45], "O79": [6.25, 1.88, 9.23], "O80": [4.6, 9.42, 12.45], "O81": [9.69, 3.44, 2.94], "O82": [1.7, 4.28, 9.4], "O83": [3.91, 1.58, 7.55], "O84": [4.66, 4.67, 3.25], "O86": [6.45, 1.79, 3.71], "O87": [1.86, 7.31, 3.24], "O89": [3.78, 2.04, 3.85], "O90": [5.33, 5.64, 0.73], "O91": [8.46, 1.15, 1.67], "O92": [1.03, 11.24, 4.53], "O93": [7.44, 8.25, 0.45], "O94": [9.11, 9.58, 3.25], "O95": [8.59, 7.97, 4.52], "O96": [5.81, 3.58, -0.39], "O97": [6.9, 6.17, 3.25], "O98": [10.67, 7.37, 11.23], "O99": [9.96, 11.14, 11.43], "O100": [4.46, -1.42, 7.83], "O101": [11.61, 9.74, 3.2], "O102": [1.39, 8.67, 5.76], "O103": [8.19, 9.64, 6.61], "O104": [8.1, 6.32, 6.69], "Bi105": [7.14, 8.44, 2.69]}}, {"charge": "−2", "unpaired_electrons": 0, "carriers": "on or beside the defect", "lowest_of_the_charges_tried_at_fermi_levels": "above 2.17 eV and below 4.08 eV", "formation_energy_in_r2scan_ev": 9.42, "correction_included_in_hse06_ev": -0.04, "bonds_of_the_added_Bi": "O at 2.15, O at 2.18, O at 2.29, O at 2.54 Å", "other_minima": [{"uncorrected_energy_over_this_in_hse06_ev": 0.05, "unpaired_electrons": 0}], "unpaired_electrons_tried_in_either_method": [0, 2], "starts": {"HSE06": 2, "r²SCAN": 52}, "largest_force_ev_per_angstrom": 0.042, "relaxed_positions_of_atoms_that_moved_over_0.15_angstrom": {"Nb1": [0.67, 10.26, 6.43], "Nb2": [12.71, 1.29, 12.06], "Nb3": [1.23, 6.68, 5.03], "Nb4": [5.56, 5.53, -1.24], "Nb5": [5.24, 4.06, 1.72], "Nb6": [7.4, 4.78, 6.55], "Nb7": [2.53, 2.42, 2.2], "Nb8": [11.22, 4.06, 4.11], "Nb9": [8.54, 6.65, 0.06], "Nb11": [9.33, 1.13, 11.43], "Nb13": [4.92, 6.27, 4.53], "Nb14": [8.29, 5.1, 2.9], "Nb15": [8.74, 11.41, 6.47], "Nb17": [5.77, 1.97, 11.12], "Nb19": [2.85, 7.99, 1.97], "Nb23": [2.67, 4.28, 11.03], "Nb24": [0.44, 10.46, 2.88], "Nb26": [10.12, 7.77, 3.64], "Nb27": [7.4, 8.44, 6.13], "Nb28": [1.6, 10.08, 10.06], "Nb29": [3.65, 10.97, 1.11], "O30": [4.28, 7.23, 2.8], "O33": [6.05, 8.65, 7.45], "O34": [8.98, 1.82, 9.67], "O36": [5.84, 7.91, 4.88], "O37": [0.73, 5.06, 4.32], "O38": [5.61, 7.58, 10.01], "O39": [1.46, 6.94, 9.63], "O40": [8.58, 3.94, 7.8], "O41": [12.68, 10.23, 8.77], "O42": [7.33, 1.26, 11.67], "O43": [11.09, 3.13, 5.51], "O44": [2.06, 7.23, 0.54], "O45": [4.6, 2.24, 1.36], "O46": [6.0, 4.8, 8.9], "O47": [11.71, 12.05, 2.11], "O48": [2.16, 9.81, 2.38], "O49": [8.01, 4.27, 4.96], "O50": [5.04, 12.11, 11.56], "O51": [-0.67, 7.21, 4.7], "O52": [7.01, 3.49, 2.45], "O53": [10.63, 10.86, 6.85], "O54": [2.07, 0.66, 1.56], "O55": [8.62, 4.97, 1.03], "O56": [8.71, 0.67, 4.54], "O57": [9.22, 1.39, 6.91], "O58": [3.92, 5.52, 10.46], "O60": [12.86, 12.3, 10.51], "O61": [11.01, 2.03, 11.78], "O63": [4.12, 2.93, 10.01], "O64": [6.41, 3.03, 7.02], "O65": [7.18, 0.27, 7.46], "O66": [3.06, 4.07, 1.14], "O67": [3.17, 6.47, 5.14], "O68": [3.26, 9.26, 9.88], "O69": [2.12, 11.58, 6.64], "O70": [5.61, 5.32, 5.95], "O71": [1.14, 6.08, 6.91], "O72": [4.73, 11.3, 5.31], "O73": [4.59, 11.25, 2.7], "O74": [1.17, 5.24, 11.72], "O75": [8.62, 7.11, 2.15], "O76": [12.37, 9.37, 11.6], "O77": [0.7, 2.93, 2.46], "O78": [7.89, 6.07, 10.46], "O79": [6.32, 1.99, 9.31], "O80": [4.62, 9.37, 12.72], "O81": [9.51, 3.32, 3.15], "O82": [1.73, 4.34, 9.35], "O84": [4.59, 4.66, 3.32], "O85": [11.19, 7.38, 1.95], "O86": [6.36, 1.23, 3.56], "O87": [1.64, 7.5, 3.32], "O88": [1.96, 2.47, 11.45], "O89": [3.08, 2.26, 3.79], "O90": [5.47, 5.72, 0.78], "O91": [8.63, 1.02, 1.76], "O92": [0.63, 11.13, 4.52], "O93": [7.52, 8.17, 0.18], "O94": [7.03, 10.22, 2.7], "O95": [8.53, 8.27, 4.44], "O96": [5.75, 3.65, -0.35], "O97": [6.75, 5.97, 3.38], "O98": [10.67, 7.17, 11.15], "O99": [10.04, 11.27, 11.37], "O100": [4.06, -1.28, 7.86], "O101": [10.83, 9.59, 3.35], "O102": [1.21, 8.67, 5.8], "O103": [8.6, 9.49, 7.05], "O104": [7.85, 6.66, 6.65], "Bi105": [6.6, 8.19, 2.15]}}, {"charge": "−3", "unpaired_electrons": 1, "carriers": "on or beside the defect", "lowest_of_the_charges_tried_at_fermi_levels": "above 4.08 eV", "formation_energy_in_r2scan_ev": 12.83, "correction_included_in_hse06_ev": -0.11, "bonds_of_the_added_Bi": "O at 2.13, O at 2.13 Å", "atoms_with_most_spin": [{"atom": "Bi105", "spin": 0.67}], "other_minima": [{"uncorrected_energy_over_this_in_hse06_ev": 0.13, "unpaired_electrons": 1, "carriers": "some trapped elsewhere in the film"}], "unpaired_electrons_tried_in_either_method": [1], "starts": {"HSE06": 2, "r²SCAN": 46}, "largest_force_ev_per_angstrom": 0.035, "relaxed_positions_of_atoms_that_moved_over_0.15_angstrom": {"Nb1": [0.57, 10.26, 6.22], "Nb2": [12.5, 1.32, 12.06], "Nb3": [1.19, 6.82, 4.98], "Nb4": [5.49, 5.61, -1.18], "Nb5": [5.68, 4.12, 1.72], "Nb6": [7.34, 4.44, 6.34], "Nb7": [3.05, 2.57, 2.74], "Nb8": [11.33, 4.05, 4.21], "Nb9": [8.55, 6.76, 0.16], "Nb10": [4.68, 3.3, 8.31], "Nb11": [9.07, 0.89, 11.39], "Nb12": [3.93, 11.69, 7.29], "Nb13": [4.84, 6.03, 4.27], "Nb14": [8.5, 5.05, 2.77], "Nb15": [8.67, 11.29, 6.16], "Nb16": [5.74, 12.11, 4.23], "Nb17": [5.68, 2.04, 11.16], "Nb18": [8.45, 1.86, 3.17], "Nb19": [3.0, 8.18, 2.04], "Nb20": [2.14, 5.94, 8.39], "Nb21": [0.75, 7.23, 11.58], "Nb22": [7.79, 1.76, 8.01], "Nb23": [2.61, 4.29, 11.13], "Nb24": [1.04, 11.04, 2.88], "Nb26": [10.07, 7.86, 3.49], "Nb27": [7.32, 7.86, 6.08], "Nb28": [1.26, 9.95, 9.63], "Nb29": [3.72, 11.11, 1.27], "O30": [4.38, 7.22, 2.72], "O32": [2.3, 11.22, 12.48], "O33": [6.01, 8.35, 7.53], "O34": [8.68, 1.64, 9.68], "O35": [7.15, 10.98, 4.64], "O36": [5.86, 7.57, 4.95], "O37": [0.66, 5.18, 4.41], "O39": [1.37, 7.1, 9.63], "O40": [8.56, 3.35, 7.43], "O41": [11.96, 10.16, 8.58], "O42": [7.1, 1.06, 11.7], "O43": [10.91, 3.33, 5.67], "O44": [2.05, 7.54, 0.58], "O45": [4.81, 2.38, 1.51], "O46": [5.9, 4.77, 9.02], "O47": [11.87, 12.76, 2.37], "O48": [2.76, 9.98, 2.84], "O49": [8.09, 4.14, 4.73], "O50": [4.76, 12.36, 11.61], "O51": [-0.55, 7.5, 4.52], "O52": [7.41, 3.36, 2.13], "O53": [10.58, 10.53, 6.19], "O54": [2.55, 0.88, 2.15], "O55": [8.81, 4.96, 0.92], "O56": [8.98, 0.73, 4.55], "O57": [9.15, 0.57, 7.37], "O58": [3.84, 5.55, 10.56], "O60": [13.07, 12.08, 10.58], "O61": [10.77, 1.78, 11.56], "O63": [4.06, 3.01, 10.12], "O64": [6.19, 2.97, 7.07], "O65": [6.87, 0.47, 6.79], "O66": [2.78, 3.74, 1.09], "O67": [3.22, 6.28, 5.01], "O68": [2.98, 9.36, 9.54], "O69": [2.17, 11.22, 7.23], "O70": [5.65, 4.97, 5.6], "O71": [1.13, 6.21, 6.88], "O72": [4.6, 11.37, 5.61], "O73": [5.22, 11.37, 2.6], "O74": [1.18, 5.4, 11.77], "O75": [8.62, 6.95, 2.22], "O76": [12.28, 9.5, 11.55], "O77": [1.28, 2.95, 3.27], "O78": [7.8, 6.26, 10.57], "O79": [6.17, 1.87, 9.32], "O80": [4.68, 9.58, 12.61], "O81": [9.81, 3.27, 3.03], "O82": [1.63, 4.45, 9.36], "O83": [3.81, 1.67, 7.63], "O84": [4.33, 4.38, 3.11], "O85": [11.22, 7.54, 1.98], "O86": [6.64, 1.73, 3.85], "O87": [1.82, 7.53, 3.31], "O88": [1.66, 2.45, 11.32], "O89": [4.02, 1.88, 4.14], "O90": [5.34, 5.71, 0.74], "O92": [1.06, 11.44, 4.73], "O93": [7.73, 8.39, 0.33], "O94": [9.21, 9.4, 3.02], "O95": [8.56, 7.53, 4.77], "O96": [5.89, 3.65, -0.3], "O97": [6.6, 5.48, 3.0], "O98": [10.67, 7.26, 11.25], "O99": [9.78, 11.04, 11.27], "O100": [4.48, -1.25, 8.17], "O101": [11.75, 10.04, 3.24], "O102": [1.4, 8.73, 5.79], "O103": [8.17, 9.51, 6.57], "O104": [7.73, 6.19, 6.94], "Bi105": [7.3, 9.56, 2.07]}}], "notes_on_the_results": {"warnings": ["A later check found that this learned potential's quench tends to leave Nb₂O₅ too open. We haven't tested how that affects the defects."]}}